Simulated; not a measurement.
{"formula": "Y3Rh5Si2", "space_group": "P4/mbm", "property": "relaxed structure and formation energy", "method": {"name": "r²SCAN", "program": "dft", "known_error": "On alloys and other crystals with few anions or none in our tests, it missed measured formation enthalpies by 0.05 eV per atom and volumes by 1.5% on average. Its competing phases and elements may have used any of our builds. Put on one zero, their energies agreed within 0.13 meV per atom in nine of ten, but about one magnetic run in fifty ended in another state."}, "notes": ["A learned potential took the relaxation's first steps, and DFT finished it. No distortion of lower symmetry was looked for, except any that an order of spins or orbitals brings, so the crystal may be unstable against one.", "The hull is built from a list of measured and predicted phases of these elements, in the same method. Most of those were relaxed by a learned potential and then loosely by DFT, which in a few left the potential's cell as it was.", "In our tests the cohesive energies of 22 transition metals missed by 0.4 eV per atom on average, and a compound carries its elements' errors in proportion.", "The states at the Fermi level are averaged over about 0.1 eV.", "A label such as Y1 counts that element's sites, in the structure's order.", "The formation energy is relative to hcp Y (ferromagnetic in r²SCAN, unlike the real metal; the moments lower that metal by about 40 meV per Y atom), fcc Rh and diamond Si.", "Our list of phases has no other structure of this formula, so none was compared."], "structure": {"cell": {"a": 9.966, "c": 3.508}, "sites": [["Y", "2a", 0, 0, 0], ["Y", "4g", 0.1744, 0.6744, 0], ["Rh", "2c", 0, 0.5, 0.5], ["Rh", "8j", 0.0705, 0.2242, 0.5], ["Si", "4g", 0.3783, 0.8783, 0]], "relaxed_in": "r²SCAN", "before_relaxation": {"source": "a calculated one from the Alexandria database", "space_group": "P4/mbm", "cell": {"a": 10.003, "c": 3.541}, "sites": [["Y", "2a", 0, 0, 0], ["Y", "4g", 0.1741, 0.6741, 0], ["Rh", "2c", 0, 0.5, 0.5], ["Rh", "8j", 0.0701, 0.2228, 0.5], ["Si", "4g", 0.3774, 0.8774, 0]]}}, "values": {"formation_energy_eV_per_atom": -1.036, "energy_above_hull_meV_per_atom": 17, "cohesive_energy_eV_per_atom": 5.93, "band_gap_eV": 0.0, "states_at_fermi_level_per_eV_per_atom": 0.27, "unenhanced_sommerfeld_coefficient_mJ_per_K2_per_mol_of_atoms": 0.65, "density_g_per_cm3": 7.98, "volume_Å3_per_atom": 17.42, "magnetic_order": "none", "dimensions_of_bonding": 3, "is_polar": false, "nearest_neighbours_Å": {"Rh–Si": 2.39, "Y–Si": 2.87, "Y–Rh": 2.93}, "neighbours": {"Y1": "8 Rh at 2.93 Å and 6 Y (2 at 3.51 and 4 at 3.68 Å)", "Y2": "3 Si (1 at 2.87 and 2 at 3.00 Å), 10 Rh (2 at 3.02, 4 at 3.13 and 4 at 3.17 Å) and 4 Y (2 at 3.51 and 2 at 3.68 Å)", "Rh1": "4 Si at 2.45 Å, 4 Rh at 2.84 Å and 4 Y at 3.02 Å", "Rh2": "2 Si at 2.39 Å (95° apart), 2 Rh at 2.84 and 2.89 Å and 6 Y (2 at 2.93, 2 at 3.13 and 2 at 3.17 Å)", "Si": "6 Rh (4 at 2.39 and 2 at 2.45 Å) and 3 Y (1 at 2.87 and 2 at 3.00 Å)"}, "shortest_distances_of_other_pairs_Å": {"Si–Si": 3.43}, "lowest_mixture_of_other_formulas": [{"formula": "YRh2Si", "space_group": "Cmcm", "share_of_atoms": 0.8, "formation_energy_eV_per_atom": -1.097, "structure_is_by_analogy": true}, {"formula": "YRh", "space_group": "Pm-3m", "share_of_atoms": 0.2, "formation_energy_eV_per_atom": -0.874, "structure_is_from": "the Materials Project"}], "energy_above_that_mixture_meV_per_atom": 17}, "notes_on_the_results": {"notes": ["The relaxed crystal is itself among the listed phases, one from Alexandria.", "No lower state came from starting with parallel spins.", "Its electrons could fill whole bands, but these overlap the next by at least 1.85 eV."]}, "run_times": {"relaxation_and_ground_state": ["The learned potential PET-MAD, first guess at the structure, which DFT may not use (20 atoms): 9 s on 4 vCPUs (AMD EPYC).", "r²SCAN single point, 4 runs (20 atoms): from 20 s (90 k-points, light settings) to 42 s (90 k-points, spin-polarised, light settings) on 4 vCPUs, summing to 1.8 min.", "r²SCAN single point (20 atoms, 252 k-points): 17 s on 16 vCPUs (Intel Xeon).", "r²SCAN relaxation (20 atoms, 108 k-points, 5 steps): 14 s on 16 vCPUs (Intel Xeon).", "r²SCAN single point with band energies (20 atoms, 126 k-points, bands at 96 k-points): 21 s on 16 vCPUs (AMD EPYC).", "Together these used 22 vCPU-minutes."]}}